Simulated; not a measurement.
{"formula": "Sr3MnSb2O9", "space_group": "P-3m1", "property": "relaxed structure and formation energy", "method": {"name": "r²SCAN+U (U = 1.7 eV on Mn)", "program": "dft", "known_error": "On oxides and halides with a U in our tests, it missed measured formation enthalpies by 0.03 eV per atom and volumes by 1% on average. Its competing phases and elements may have used any of our builds. Put on one zero, their energies agreed within 0.13 meV per atom in nine of ten, but about one magnetic run in fifty ended in another state."}, "notes": ["A learned potential took the relaxation's first steps, and DFT finished it. No distortion of lower symmetry was looked for, except any that an order of spins or orbitals brings, so the crystal may be unstable against one.", "The values with spin–orbit coupling rest on a further run, with no atom moved and the spins started along c. All the others leave it out.", "The hull is built from a list of measured and predicted phases of these elements, in the same method. Most of those were relaxed by a learned potential and then loosely by DFT, which in a few left the potential's cell as it was.", "The energies of the metals with a U, and of O₂, F₂ and Cl₂, each have a shift that is fitted to measured formation enthalpies.", "A label such as Sr1 counts that element's sites, in the structure's order.", "The formation energy is relative to fcc Sr (ferromagnetic in r²SCAN, unlike the real metal; the moments lower that metal by about 8 meV per Sr atom), Mn's fitted energy, rhombohedral Sb and O₂'s fitted energy.", "Our list of phases has no other structure of this formula, so none was compared.", "A non-collinear magnetic order, of which none was calculated, may be lower.", "r²SCAN+U can choose the wrong magnetic order, or give one to a crystal that really has none."], "caution": "Some of these results are doubtful; see the notes after them.", "values": {"formation_energy_eV_per_atom": -2.467, "energy_above_hull_meV_per_atom": 26, "band_gap_eV": 0.0, "states_at_fermi_level_per_eV_per_atom": 0.016, "unenhanced_sommerfeld_coefficient_mJ_per_K2_per_mol_of_atoms": 0.04, "density_g_per_cm3": 5.94, "volume_Å3_per_atom": 13.15, "magnetic_order": "antiferromagnetic", "kind_of_order_is_decided_in_this_method": true, "net_moment_μB_per_formula_unit": 0.0, "formation_energy_with_spin_orbit_eV_per_atom": -2.462, "band_gap_with_spin_orbit_eV": 0.0, "states_at_fermi_level_with_spin_orbit_per_eV_per_atom": 0.015, "dimensions_of_bonding": 3, "is_polar": false, "nearest_neighbours_Å": {"Sb–O": 1.93, "Mn–O": 2.09, "Sr–O": 2.81}, "neighbours": {"Sr1": "12 O (6 at 2.82 and 6 at 2.85 Å) [SrO₁₂ cuboctahedron]", "Sr2": "12 O (3 at 2.81, 6 at 2.85 and 3 at 2.95 Å) [SrO₁₂ cuboctahedron]", "Mn": "6 O at 2.09 Å [MnO₆ octahedron]", "Sb": "6 O (3 at 1.93 and 3 at 2.03 Å) [SbO₆ octahedron]", "O1": "2 Sb at 2.03 Å (180° apart) and 4 Sr (2 at 2.85 and 2 at 2.95 Å)", "O2": "1 Sb at 1.93 Å, 1 Mn at 2.09 Å (Sb–O–Mn 177°) and 4 Sr (1 at 2.81, 1 at 2.82 and 2 at 2.85 Å)"}, "shortest_distances_of_other_pairs_Å": {"Sr–Sb": 3.38, "Sr–Mn": 3.45, "Sr–Sr": 3.91}, "lowest_mixture_of_other_formulas": [{"formula": "Sr2MnSbO6", "space_group": "I4/m", "share_of_atoms": 0.667, "formation_energy_eV_per_atom": -2.534, "structure_is_from": "the Materials Project"}, {"formula": "Sr2Sb2O7", "space_group": "Imma", "share_of_atoms": 0.183, "formation_energy_eV_per_atom": -2.429, "structure_is_from": "the Materials Project"}, {"formula": "Sr2Sb2O5", "space_group": "Pnma", "share_of_atoms": 0.15, "formation_energy_eV_per_atom": -2.393, "structure_is_by_analogy": true}], "energy_above_that_mixture_meV_per_atom": 26}, "structure": {"cell": {"a": 5.695, "c": 7.021}, "sites": [["Sr", "1a", 0, 0, 0], ["Sr", "2d", "1/3", "2/3", 0.3489], ["Mn", "1b", 0, 0, 0.5], ["Sb", "2d", "1/3", "2/3", 0.8303], ["O", "3e", 0.5, 0, 0], ["O", "6i", 0.1704, 0.8296, 0.6778]], "relaxed_in": "r²SCAN+U (U = 1.7 eV on Mn)", "before_relaxation": {"source": "a calculated one from the Alexandria database", "space_group": "P-3m1", "cell": {"a": 5.766, "c": 7.101}, "sites": [["Sr", "1a", 0, 0, 0], ["Sr", "2d", "1/3", "2/3", 0.3486], ["Mn", "1b", 0, 0, 0.5], ["Sb", "2d", "1/3", "2/3", 0.8296], ["O", "3e", 0.5, 0, 0], ["O", "6i", 0.1703, 0.8297, 0.6772]]}}, "notes_on_the_results": {"notes": ["The states at the Fermi level are averaged over about 0.1 eV. The mesh of k-points doesn't resolve so few, so they and the Sommerfeld coefficient are only rough.", "Through its 12 O, Sr1 shares faces with 6 Sr, 2 Mn and 6 Sb, and corners with 12 Sr. Through its 12 O, Sr2 shares faces with 6 Sr, 3 Mn and 5 Sb, and corners with 12 Sr. Through its 6 O, Mn shares faces with 8 Sr, and corners with 6 Sb. Through its 6 O, Sb shares faces with 8 Sr, and corners with 3 Mn and 3 Sb (Sb–O–Sb 180°).", "Occupations of the d shells' natural orbitals, out of 1 for each spin, with U = 1.7 eV on Mn: Mn, majority 1.00 × 3, 0.96 × 2 and minority 0.10 × 2, 0.04 × 3.", "The electrons with a U may settle in several states, and this is the lowest that a search found in this cell.", "It has no gap, as the valence and conduction bands overlap, by at least 0.06 eV.", "With spin–orbit coupling it has no gap, as the valence and conduction bands overlap by at least 0.04 eV. Without it there is none, as they overlap by at least 0.06 eV. The two overlaps come from different k-points, so a change in them needn't all be the coupling's.", "The crystal comes out as a metal with its U, which suits insulators: a U favours moments, and an order of charges or orbitals that would open a gap can be missed."]}, "run_times": {"relaxation_and_ground_state": ["The learned potential PET-OMat, first guess at the structure, which DFT may not use (15 atoms): 8 s on 4 vCPUs (AMD EPYC).", "r²SCAN+U single point, 5 runs (spin-polarised): from 13 s (15 atoms, 4×4×4 k-mesh) to 17 s (30 atoms, 16 k-points, light settings) on 4 vCPUs (AMD EPYC), summing to 81 s.", "r²SCAN+U single point, 6 runs (spin-polarised): from 11 s (30 atoms, 72 k-points, light settings) to 43 s (30 atoms, 240 k-points) on 16 vCPUs (AMD EPYC), summing to 2.0 min.", "r²SCAN+U search for the lowest filling of the orbitals, 2 runs (spin-polarised, light settings): 11 s (15 atoms, 18 k-points) and 15 s (30 atoms, 9 k-points) on 4 vCPUs (AMD EPYC).", "r²SCAN+U relaxation, 2 runs (spin-polarised): 19 s (15 atoms, 243 k-points, 6 steps) and 42 s (30 atoms, 108 k-points, 5 steps) on 16 vCPUs (AMD EPYC).", "r²SCAN+U single point with band energies, 2 runs (30 atoms, 240 k-points, spin-polarised): 45 s (bands at 25 k-points) and 84 s (bands at 180 k-points) on 16 vCPUs (AMD EPYC).", "r²SCAN+U single point with density of states (30 atoms, 45 k-points, 360-point k-mesh for the density of states, spin-polarised): 48 s on 16 vCPUs (AMD EPYC).", "r²SCAN+U+SOC single point with density of states (30 atoms, 45 k-points, 360-point k-mesh for the density of states): 13 min on 16 vCPUs (AMD EPYC).", "r²SCAN+U+SOC single point with band energies (30 atoms, 45 k-points, bands at 11 k-points): 3.3 min on 16 vCPUs (AMD EPYC).", "Together these used 6.1 vCPU-hours."]}}